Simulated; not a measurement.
{"formula": "PdAs2", "space_group": "Pa-3", "property": "Seebeck coefficient against doping and temperature", "of": {"carriers": "electrons"}, "method": {"name": "Boltzmann equation at a constant relaxation time, on r²SCAN's bands with spin–orbit coupling", "program": "The DFT code and BoltzTraP2 26.3.1", "known_error": "In our tests on six undoped semimetals at 300 K, it had the wrong sign in four, and missed the measured coefficients by 9 to 177 μV/K. In later tests with the DFT code on ScAs and WSi₂, whose bands overlap by over 1 eV, it had the right signs, and missed their small coefficients by up to 7 μV/K. Our only test on a doped crystal whose bands overlap by over 0.1 eV in r²SCAN was Cu₃SbSe₄, which is really a semiconductor, and there it missed measured coefficients by up to 340 μV/K."}, "notes": ["BoltzTraP2 interpolated the bands from 633 k-points that symmetry leaves distinct, and misses further points near the edges by about 3 meV.", "Each mass is that of one parabolic band with as many electrons and the same conductivity or Seebeck coefficient. Those are of the electrons alone, and count the undoped crystal's own among them.", "While one sign of carrier conducts, the coefficient depends on how the relaxation time changes with energy, and not on its length. The second set of values has scattering in proportion to the density of states, which in doped crystals missed measurements by more, nearly always falling short, and sometimes had the wrong sign. Among undoped semimetals it had the measured sign in CoSi, NbP, NbAs, TaAs and ScAs, but on r²SCAN's bands not in Fe₂VAl.", "Doping only moves the Fermi level in the static crystal's bands, which is crude at 10²¹ per cm³. Phonon drag and polarons are left out, and whether the crystal can be so doped or so heated isn't calculated."], "caution": "Some of these results are doubtful; see the notes after them.", "values": {"net_doping_per_cm3": [1e+18, 1e+19, 1e+20, 1e+21], "seebeck_coefficient_microvolt_per_K": {"300 K": [12, 12, 9, -20], "600 K": [21, 21, 16, -30], "900 K": [25, 24, 19, -31]}, "seebeck_coefficient_with_scattering_by_density_of_states_microvolt_per_K": {"300 K": [16, 16, 14, -16], "600 K": [14, 14, 12, -14], "900 K": [8, 8, 6, -9]}, "conductivity_over_relaxation_time_1e18_per_ohm_m_s": {"300 K": [78, 77, 76, 82], "600 K": [86, 86, 84, 90], "900 K": [99, 98, 97, 100]}, "undoped_seebeck_coefficient_microvolt_per_K": {"300 K": 12, "600 K": 21, "900 K": 25}, "undoped_seebeck_coefficient_with_scattering_by_density_of_states_microvolt_per_K": {"300 K": 16, "600 K": 14, "900 K": 8}, "undoped_conductivity_over_relaxation_time_1e18_per_ohm_m_s": {"300 K": 78, "600 K": 86, "900 K": 99}, "undoped_carriers_of_each_sign_per_cm3": {"300 K": 3.4e+20, "600 K": 4.2e+20, "900 K": 5.6e+20}, "fermi_level_above_the_conduction_band_bottom_eV": {"300 K": [0.31, 0.31, 0.32, 0.44], "600 K": [0.31, 0.31, 0.32, 0.43], "900 K": [0.31, 0.31, 0.32, 0.43]}, "conductivity_mass_in_electron_masses": {"300 K": [0.28, 0.28, 0.3, 0.39], "600 K": [0.31, 0.32, 0.33, 0.4], "900 K": [0.36, 0.36, 0.37, 0.42]}, "seebeck_mass_in_electron_masses": {"300 K": [0.92, 0.93, 0.98, 1.3], "600 K": [1.0, 1.0, 1.0, 1.3], "900 K": [1.1, 1.1, 1.1, 1.3]}, "highest_power_factor_over_relaxation_time_1e10_W_per_m_K2_s": {"300 K": 3.3, "600 K": 8.3, "900 K": 9.5}, "doping_at_that_power_factor_per_cm3": {"300 K": 1e+21, "600 K": 1e+21, "900 K": 1e+21}, "seebeck_coefficient_at_that_power_factor_microvolt_per_K": {"300 K": -20, "600 K": -30, "900 K": -31}, "overlap_of_these_bands_eV": 0.46}, "structure": {"cell": {"a": 6.028}, "sites": [["Pd", "4a", 0, 0, 0], ["As", "8c", 0.3841, 0.3841, 0.3841]], "relaxed_in": "r²SCAN", "starting_structure": "a measured one from the Crystallography Open Database"}, "ground_state": {"method": "r²SCAN", "program": "dft", "energy_above_hull_meV_per_atom": 0, "magnetic_order": "none"}, "notes_on_the_results": {"notes": ["The undoped crystal's own electrons and holes change the coefficient by 10 μV/K or more up to 10²¹ per cm³ at 300 K, up to 10²¹ at 600 K and up to 10²¹ at 900 K, and the second set's often at heavier doping and lower temperature too. Those values, of which some even have their sign reversed, hang on the overlap, and on giving electrons and holes the same relaxation time. r²SCAN can close a real gap. HSE06 gives these bands no gap.", "The bands have an overlap of 0.46 eV, against an overlap of 0.46 eV without spin–orbit coupling. A narrow gap or an overlap can change much with the method, and these results with it.", "Within 0.3 eV of their bottom, the conduction bands have minima at R (one valley, shared by 3 bands), at R (one valley, 0.07 eV higher), at Γ (one valley, shared by 2 bands, 0.21 eV higher) and at Γ (one valley, 0.27 eV higher). Valleys with a barrier of under 15 meV between them count as one.", "If the real crystal has a gap, even HSE06 may leave it too narrow or closed, since the structure was relaxed without one, which can move the bonds that set it.", "The undoped values hang on the overlap, and the coefficient above all on the assumption that electrons and holes have the same relaxation time.", "The highest power factor is sought among the dopings of 10¹⁷ to 10²¹ per cm³ that give the coefficient the carriers' own sign, and leave the Fermi level within 0.5 eV of the overlap. At 300, 600 and 900 K it is still rising at one of those limits. At 300, 600 and 900 K its coefficient is under 100 μV/K in size, so the carriers' own conduction of heat would leave a poor thermoelectric."]}, "run_times": {"this_property": ["r²SCAN+SOC single point with band energies, 6 runs (12 atoms, 250 k-points): from 22 s (bands at 22 k-points) to 56 s (bands at 129 k-points) on 16 vCPUs (AMD EPYC), summing to 4.7 min.", "BoltzTraP2, band interpolation and Boltzmann transport (12 atoms, 12 bands, 633 irreducible k-points): 15 s on 4 vCPUs (Intel Xeon).", "BoltzTraP2, band interpolation and search for valleys (12 atoms, 12 bands, 633 irreducible k-points): 12 s on 4 vCPUs (Intel Xeon).", "Together these used 76 vCPU-minutes."]}}